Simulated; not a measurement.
{"formula": "Ni2IrB", "space_group": "Cmcm", "property": "relaxed structure and formation energy", "method": {"name": "r²SCAN", "program": "dft", "known_error": "On magnetic metals in our tests, it missed measured formation enthalpies by 0.08 eV per atom and volumes by 2% on average. Its competing phases and elements may have used any of our builds. Put on one zero, their energies agreed within 0.13 meV per atom in nine of ten, but about one magnetic run in fifty ended in another state."}, "notes": ["A learned potential took the relaxation's first steps, and DFT finished it. No distortion of lower symmetry was looked for, except any that an order of spins or orbitals brings, so the crystal may be unstable against one.", "The values with spin–orbit coupling rest on a further run, with no atom moved and the spins started along c. All the others leave it out.", "The hull is built from a list of measured and predicted phases of these elements, in the same method. Most of those were relaxed by a learned potential and then loosely by DFT, which in a few left the potential's cell as it was.", "In our tests the cohesive energies of 22 transition metals missed by 0.4 eV per atom on average, and a compound carries its elements' errors in proportion.", "The states at the Fermi level are averaged over about 0.1 eV.", "The formation energy is relative to ferromagnetic fcc Ni, fcc Ir and α-rhombohedral B.", "Our list of phases has no other structure of this formula, so none was compared."], "caution": "Some of these results are doubtful; see the notes after them.", "values": {"formation_energy_eV_per_atom": -0.178, "energy_above_hull_meV_per_atom": 38, "cohesive_energy_eV_per_atom": 5.83, "band_gap_eV": 0.0, "states_at_fermi_level_per_eV_per_atom": 0.8, "unenhanced_sommerfeld_coefficient_mJ_per_K2_per_mol_of_atoms": 1.89, "density_g_per_cm3": 13.05, "volume_Å3_per_atom": 10.19, "magnetic_order": "ferromagnetic", "kind_of_order_is_decided_in_this_method": false, "net_moment_μB_per_formula_unit": 0.67, "formation_energy_with_spin_orbit_eV_per_atom": -0.178, "band_gap_with_spin_orbit_eV": 0.0, "states_at_fermi_level_with_spin_orbit_per_eV_per_atom": 0.87, "dimensions_of_bonding": 3, "is_polar": false, "nearest_neighbours_Å": {"Ni–B": 2.04, "Ir–B": 2.16}, "neighbours": {"Ni": "3 B (2 at 2.04 and 1 at 2.48 Å, the nearest two 88° apart), 4 Ni (3 at 2.47 and 1 at 2.58 Å) and 5 Ir (2 at 2.62, 1 at 2.65 and 2 at 2.68 Å)", "Ir": "3 B (2 at 2.16 and 1 at 2.48 Å, the nearest two 82° apart), 10 Ni (4 at 2.62, 2 at 2.65 and 4 at 2.68 Å) and 2 Ir at 2.84 Å", "B": "6 Ni (4 at 2.04 and 2 at 2.48 Å) and 3 Ir (2 at 2.16 and 1 at 2.48 Å)"}, "lowest_mixture_of_other_formulas": [{"formula": "Ni2B", "space_group": "I4/mcm", "share_of_atoms": 0.75, "formation_energy_eV_per_atom": -0.288, "structure_is_from": "the Materials Project"}, {"formula": "Ir", "share_of_atoms": 0.25}], "energy_above_that_mixture_meV_per_atom": 38}, "structure": {"cell": {"a": 2.838, "b": 8.2, "c": 7.009}, "sites": [["Ni", "8f", 0, 0.1399, 0.0658], ["Ir", "4c", 0, 0.4226, 0.25], ["B", "4c", 0, 0.7247, 0.25]], "relaxed_in": "r²SCAN", "before_relaxation": {"source": "a calculated one from the Alexandria database", "space_group": "Cmcm", "cell": {"a": 2.847, "b": 8.335, "c": 7.075}, "sites": [["Ni", "8f", 0, 0.1395, 0.0669], ["Ir", "4c", 0, 0.4218, 0.25], ["B", "4c", 0, 0.7265, 0.25]]}}, "notes_on_the_results": {"notes": ["The relaxed crystal is itself among the listed phases, one from Alexandria.", "The magnetic order is undecided, since the lowest states are too close to rank with confidence. DFT often gives a metal weak moments that the real one lacks, so this one's may not be real."]}, "run_times": {"relaxation_and_ground_state": ["The learned potential PET-OMat, first guess at the structure, which DFT may not use (8 atoms): 10 s on 4 vCPUs (AMD EPYC).", "r²SCAN single point, 18 runs (8 atoms): from 8 s (108 k-points, spin-polarised) to 58 s (432 k-points, spin-polarised, light settings) on 4 vCPUs (AMD EPYC), summing to 7.3 min.", "r²SCAN single point, 9 runs (spin-polarised): from 8 s (16 atoms, 216 k-points, light settings) to 16 s (16 atoms, 240 k-points, light settings) on 16 vCPUs (AMD EPYC), summing to 1.9 min.", "r²SCAN relaxation, 2 runs (8 atoms): 14 s (1,080 k-points, 6 steps) and 15 s (450 k-points, spin-polarised, 7 steps) on 16 vCPUs (AMD EPYC).", "r²SCAN single point with band energies (8 atoms, 1,080 k-points, bands at 426 k-points, spin-polarised): 21 s on 16 vCPUs (AMD EPYC).", "r²SCAN single point with density of states (8 atoms, 240 k-points, 1,920-point k-mesh for the density of states, spin-polarised): 17 s on 16 vCPUs (AMD EPYC).", "r²SCAN+SOC single point with density of states (8 atoms, 240 k-points, 1,920-point k-mesh for the density of states): 43 s on 16 vCPUs (AMD EPYC).", "Together these used 89 vCPU-minutes."]}}